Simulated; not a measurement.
{"formula": "K2SrNb6Cl18", "space_group": "R-3", "property": "refractive index and optical absorption", "method": {"name": "r²SCAN by independent particles, moved to HSE06's gap, without excitons, local fields, phonons or spin–orbit coupling", "program": "dft", "known_error": "In our tests on 54 crystals with direct gaps over 1.2 eV, it missed the refractive index measured below the gap by 3% on average, while Abbe numbers were about a quarter too high, and absorption near the edge was often only half the measured."}, "notes": ["The onsets share the error of HSE06's gap. We have no test on such crystals, and in our tests on other compounds of early transition metals HSE06 was usually wider than the measured gap, mostly an edge of absorption, by 0.4 to 1.0 eV.", "Coordinates of k are in the reciprocal axes of the conventional cell.", "The remaining notes are on the crystal's structure and ground state.", "The gap of a halide in r²SCAN is typically 25 to 35% too narrow, by our tests."], "structure": {"cell": {"a": 9.397, "c": 26.126}, "sites": [["K", "6c", 0, 0, 0.2777], ["Sr", "3a", 0, 0, 0], ["Nb", "18f", 0.029, 0.1924, 0.5455], ["Cl", "18f", 0.0341, 0.2255, 0.3917], ["Cl", "18f", 0.0425, 0.2758, 0.937], ["Cl", "18f", 0.0727, 0.248, 0.1667]], "relaxed_in": "r²SCAN", "starting_structure": "a measured one from the Crystallography Open Database"}, "values": {"refractive_index_at_long_wavelengths": 2.44, "electronic_permittivity": 5.97, "refractive_index_at_589_nm": 1.98, "refractive_index_at_589_nm_by_polarisation": {"across c": 1.95, "along c": 2.06}, "birefringence_at_long_wavelengths": 0.015, "birefringence_at_589_nm": 0.112, "abbe_number": null, "onset_of_direct_absorption_at_1_per_μm_eV": 1.56, "onset_above_band_gap_eV": 0.0, "onset_of_direct_absorption_at_10_per_μm_eV": 1.59, "direct_absorption_at_589_nm_per_μm": 0, "efficiency_of_an_ideal_solar_cell_0.5_μm_thick_by_direct_absorption_percent": 16.6}, "ground_state": {"method": "r²SCAN", "program": "dft", "energy_above_hull_meV_per_atom": 0, "magnetic_order": "none"}, "notes_on_the_results": {"notes": ["Every transition is moved up by 0.36 eV, which makes the least direct gap 1.56 eV, as in HSE06. That is also its band gap.", "The transition across r²SCAN's least direct gap, at the zone-boundary point k = (0, 0, 1.5), is weak: its Kane energy 2|p|²/m is 0.27 eV, as a mean over polarisations (0.00 across c and 0.80 along c). That is summed over the 2 transitions within about 0.03 eV of the lowest. The first transition at that point whose mean Kane energy is 1 eV or more lies 1.42 eV higher. But absorption is strong just above that gap, so the transition across the least direct gap doesn't describe the edge.", "Up to 9 eV, the mean ε₂, smoothed, has 8 peaks, of which the lowest in energy and the most prominent are 10 at 1.7 eV, 10 at 3.2 eV, 10 at 4.7 eV and 5.8 at 6.5 eV.", "The mean index rises by 1.5683 from 656 to 486 nm, for an Abbe number of 0.6, which doesn't count, since the crystal absorbs at or near those wavelengths.", "Sunlight (AM1.5G) offers 26.8 mA/cm² above the band gap of 1.56 eV, of which a film 500 nm thick on a mirror, with no reflection at its front, absorbs 14.4. With only the radiative loss of a perfect absorber with that gap, a film's efficiency would be 16.6%."]}, "run_times": {"this_property": ["HSE06 single point with band energies (27 atoms, 25 k-points, bands at 4 k-points): 60 s on 16 vCPUs (AMD EPYC).", "r²SCAN single point with independent-particle optics, 2 runs (27 atoms, 3×3×3 k-mesh): 33 s (1 k-point for the optics, 75 empty bands) and 39 min (156 empty bands) on 4 vCPUs (AMD EPYC).", "Together these used 2.9 vCPU-hours."]}}